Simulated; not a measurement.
{"material": "amorphous Ho₂O₃ on monolayer MoS₂", "family": "amorphous insulators on monolayer channels", "design": {"channel": "MoS2", "host": "Ho", "guest": null, "share": 0.3, "nitrogen": 0}, "what": "one periodic stack of amorphous Ho₂O₃ and monolayer MoS₂, with two interfaces", "formula": "Ho42Mo12H8O67S24", "method": "A stack is periodic, with one perfect trigonal prismatic sheet of 12 formula units between the two faces of a film of the insulator. The film was melted and quenched alone by the learned potential PET-MAD, with every mass set to 25 u, and four hydrogens on each face, which extra anions balance (two H₂O in an oxide). Restraints kept it within 21 Å, the anions apart, and each hydrogen on an anion near its face. That potential, with D3's dispersion, laid the sheet on the film and set the stack's height. Then r²SCAN+rVV10 relaxed its atoms for up to about eight steps at Γ, and r²SCAN at one other k-point lined up the sheet and the film's middle by the potentials at their atoms. The insulator's edges are medians over 6 cells of the glass alone, which PET-MAD quenched and r²SCAN relaxed. They are from PBE0 with 1/ε∞ of exact exchange, in one snapshot of PET-MAD's zero-point and 300 K vibrations. The sheet is cut from the 2H crystal, as r²SCAN+rVV10 relaxes that. Its edges are the free sheet's in HSE06, each moved as spin–orbit coupling moves r²SCAN's. The code is our DFT code, but for the crystal, the spin–orbit shifts and the glass's ε∞, which are VASP's.", "check_against_measurements": {"summary": "This method failed its check, against 20 barriers for holes by photoemission on MoS₂ and WS₂ of one or more layers. A change of insulator was 1.31 eV off (root mean square), where 0.5 was allowed and predicting no change gives 1.28. The values were 1.0 eV off, and the worst, one each of TiO₂ and ZnO, 2.5 eV. Three changes of channel on silica were 0.95 eV off, against 0.57. Six conduction edges by internal photoemission were from 0.4 eV too low to 1.4 eV too high. These figures are from before hydrogen was tethered to the anions in the melt. The channel's gap, which the barrier for electrons subtracts, is unchecked, as are the density, the permittivity and the bonds.", "properties": {}}, "known_limit": "Where our DFT code holds a lanthanide's 4f shell in the core, it uses pslibrary's PAW files with an added f projector. That projector was set by agreement with VASP, so a repeat in VASP isn't wholly independent.", "caveats": ["The barriers rest on the dipoles of the film's faces, which the potential and the assumed amount of hydrogen set, and the standard errors leave that out. The potential feels no long-range field, and nothing keeps a film unpolarised. So a stack's barriers are for the film's middle, between faces whose own can differ by 2 eV. An insulator that is grown on a sheet may meet it quite differently, and its screening of the sheet's gap isn't included.", "A stack has a gap if r²SCAN gives it over 0.3 eV at its one k-point. The others are averaged in, and the mean is unsound if they are the majority.", "The learned potential treated Ho as Y. DFT has Ho with its 4f shell in the core, so the edges leave out any 4f levels.", "By our own rule, a cell is partly crystallised if its cations' strongest Bragg peak is over half a perfect crystal's. Glassy ones have 0.15 to 0.4 of it, and some lie between.", "The hybrid's gaps of these glasses can miss those of real films by about 2 eV either way. Silica's is 9.9 eV against a measured 8.9 (Afanas'ev and Stesmans, 2000).", "The quick quench leaves defects in some films, such as molecules of water, or silicon with under four anions."], "this_stack": {"electron_barrier_ev": 2.763, "hole_barrier_ev": 0.392, "r2scan_gap_at_one_k_point_ev": 1.36}, "mean_of_all_stacks": {"electron_barrier_ev": 3.129, "hole_barrier_ev": 0.026, "percent_with_a_gap": 100.0}, "partly_crystallised": false, "strongest_bragg_peak_of_the_cations": 0.484, "closest_pair_across_without_hydrogen": {"atoms": "S–O", "angstrom": 2.86}, "hydrogens_on_no_anion": 0, "oxygens_with_two_or_more_hydrogens": 0, "quench_ps": 14.7, "structure_from_learned_potential": {"lattice_angstrom": [[11.0, 0.0, 0.0], [-5.5, 9.526, 0.0], [0.0, 0.0, 24.47]], "sites_fractional": [["Mo", 0.1746, 0.6674, 0.0514], ["S", 0.8396, 0.3331, 0.9877], ["S", 0.8419, 0.3333, 0.115], ["Mo", 0.3418, 0.0005, 0.0518], ["S", 0.008, 0.6688, 0.9893], ["S", 0.0087, 0.6652, 0.1162], ["Mo", 0.1749, 0.1664, 0.051], ["S", 0.8464, 0.8329, 0.9913], ["S", 0.8425, 0.8342, 0.1172], ["Mo", 0.3407, 0.4996, 0.0504], ["S", 0.0065, 0.1644, 0.9876], ["S", 0.0096, 0.1686, 0.115], ["Mo", 0.508, 0.8348, 0.0519], ["S", 0.1729, 0.5007, 0.9872], ["S", 0.1725, 0.4981, 0.1131], ["Mo", 0.5073, 0.3334, 0.0512], ["S", 0.1744, 0.9977, 0.9886], ["S", 0.1773, 0.0029, 0.1159], ["Mo", 0.6771, 0.6673, 0.053], ["S", 0.3408, 0.333, 0.987], ["S", 0.3407, 0.3346, 0.1144], ["Mo", 0.8423, 1.0, 0.0528], ["S", 0.5118, 0.6693, 0.9892], ["S", 0.507, 0.6667, 0.1147], ["Mo", 0.6745, 0.1681, 0.052], ["S", 0.3417, 0.8343, 0.9879], ["S", 0.3413, 0.8336, 0.1153], ["Mo", 0.8411, 0.4995, 0.052], ["S", 0.5078, 0.1669, 0.9881], ["S", 0.5077, 0.1683, 0.115], ["Mo", 0.0104, 0.8338, 0.0539], ["S", 0.6749, 0.5014, 0.9884], ["S", 0.6734, 0.4987, 0.1157], ["Mo", 0.0057, 0.3319, 0.0504], ["S", 0.6753, 0.0018, 0.9897], ["S", 0.6743, 0.0007, 0.1159], ["O", 0.0116, 0.6721, 0.3764], ["Ho", 0.6296, 0.5387, 0.2914], ["O", 0.1442, 0.3174, 0.6588], ["O", 0.8047, 0.0978, 0.4283], ["O", 0.0059, 0.8036, 0.5727], ["Ho", 0.1588, 0.3972, 0.5737], ["Ho", 0.1848, 0.0428, 0.5714], ["O", 0.8123, 0.4941, 0.2935], ["O", 0.1809, 0.2528, 0.3625], ["Ho", 0.8354, 0.2363, 0.4985], ["Ho", 0.4649, 0.6713, 0.3825], ["O", 0.5021, 0.0123, 0.7104], ["O", 0.1533, 0.1154, 0.8652], ["O", 0.0631, 0.354, 0.4875], ["Ho", 0.1157, 0.8465, 0.449], ["O", 0.5117, 0.6591, 0.2883], ["O", 0.0692, 0.6341, 0.5022], ["O", 0.0686, 0.3582, 0.8586], ["O", 0.2006, 0.9638, 0.3674], ["Ho", 0.879, 0.4123, 0.6496], ["O", 0.3273, 0.5653, 0.2202], ["O", 0.2734, 0.9373, 0.6328], ["Ho", 0.5674, 0.4129, 0.6176], ["O", 0.1967, 0.2355, 0.546], ["O", 0.6305, 0.6264, 0.6627], ["O", 0.275, 0.9384, 0.515], ["O", 0.9928, 0.8467, 0.8104], ["O", 0.4502, 0.0661, 0.3058], ["Ho", 0.2124, 0.1949, 0.7103], ["O", 0.2236, 0.7883, 0.8076], ["Ho", 0.4676, 0.9085, 0.4825], ["O", 0.6462, 0.2724, 0.6507], ["Ho", 0.5508, 0.5254, 0.7439], ["O", 0.1221, 0.5548, 0.6276], ["Ho", 0.1779, 0.2431, 0.4565], ["O", 0.3488, 0.5783, 0.8678], ["O", 0.4448, 0.3198, 0.6961], ["Ho", 0.0339, 0.5273, 0.3014], ["O", 0.042, 0.0211, 0.6508], ["O", 0.0235, 0.7256, 0.7009], ["O", 0.2866, 0.0588, 0.7514], ["O", 0.7711, 0.1, 0.2982], ["Ho", 0.8974, 0.7736, 0.6494], ["O", 0.6179, 0.7265, 0.7862], ["O", 0.6356, 0.604, 0.3757], ["O", 0.0457, 0.0082, 0.4696], ["O", 0.5854, 0.7724, 0.4657], ["O", 0.4908, 0.0811, 0.4276], ["Ho", 0.9198, 0.2707, 0.7911], ["Ho", 0.7142, 0.8848, 0.2943], ["Ho", 0.5657, 0.663, 0.8688], ["O", 0.8603, 0.7127, 0.4565], ["Ho", 0.2365, 0.9869, 0.8342], ["O", 0.6157, 0.1066, 0.5311], ["Ho", 0.2474, 0.3381, 0.8424], ["Ho", 0.8235, 0.8942, 0.4379], ["O", 0.9385, 0.5476, 0.8646], ["O", 0.052, 0.3462, 0.2779], ["Ho", 0.1603, 0.5872, 0.8539], ["O", 0.4835, 0.1557, 0.8308], ["Ho", 0.935, 0.9955, 0.8314], ["O", 0.8622, 0.2549, 0.7065], ["O", 0.4281, 0.1976, 0.5763], ["Ho", 0.1311, 0.5415, 0.4314], ["Ho", 0.2062, 0.5089, 0.7082], ["O", 0.3125, 0.4203, 0.7578], ["O", 0.7522, 0.8685, 0.8901], ["O", 0.2942, 0.7737, 0.4264], ["O", 0.8061, 0.7546, 0.2691], ["O", 0.4208, 0.3498, 0.2906], ["O", 0.4278, 0.8324, 0.5727], ["Ho", 0.6449, 0.1261, 0.3637], ["O", 0.5424, 0.8828, 0.3529], ["O", 0.3984, 0.3008, 0.446], ["O", 0.0511, 0.176, 0.77], ["O", 0.7734, 0.3888, 0.4755], ["Ho", 0.2658, 0.8612, 0.7162], ["Ho", 0.3817, 0.2064, 0.3599], ["Ho", 0.5042, 0.0623, 0.6117], ["Ho", 0.9601, 0.1994, 0.3471], ["O", 0.9093, 0.2686, 0.589], ["O", 0.8883, 0.9469, 0.3533], ["O", 0.6233, 0.3204, 0.3604], ["Ho", 0.7924, 0.5111, 0.3989], ["O", 0.8087, 0.5487, 0.6148], ["O", 0.0578, 0.5108, 0.7677], ["O", 0.7106, 0.9245, 0.6612], ["Ho", 0.2671, 0.4208, 0.2909], ["Ho", 0.8553, 0.5931, 0.5273], ["O", 0.4026, 0.5408, 0.5746], ["O", 0.3929, 0.7198, 0.6991], ["O", 0.2474, 0.5922, 0.3416], ["Ho", 0.9351, 0.6354, 0.781], ["Ho", 0.6137, 0.9048, 0.7425], ["Ho", 0.5142, 0.7305, 0.6256], ["Ho", 0.9123, 0.1284, 0.6536], ["Ho", 0.3082, 0.8432, 0.3394], ["O", 0.7177, 0.464, 0.756], ["Ho", 0.549, 0.2215, 0.7377], ["Ho", 0.0033, 0.8241, 0.3153], ["O", 0.5055, 0.4443, 0.8426], ["O", 0.7656, 0.0494, 0.8002], ["O", 0.3163, 0.5101, 0.4425], ["Ho", 0.1918, 0.7534, 0.5766], ["Ho", 0.5291, 0.243, 0.4934], ["O", 0.6166, 0.4702, 0.5299], ["O", 0.9414, 0.3895, 0.3774], ["O", 0.1376, 0.7551, 0.2774], ["Ho", 0.4885, 0.545, 0.4939], ["H", 0.4722, 0.0962, 0.2686], ["H", 0.7482, 0.3975, 0.3063], ["H", 0.4451, 0.6475, 0.256], ["H", 0.2811, 0.6014, 0.1979], ["H", 0.545, 0.1642, 0.8604], ["H", 0.8927, 0.5507, 0.8975], ["H", 0.7413, 0.9276, 0.9165], ["H", 0.5398, 0.3796, 0.8481]]}, "structure_after_r2scan": {"lattice_angstrom": [[11.0, 0.0, 0.0], [-5.5, 9.526, 0.0], [0.0, 0.0, 24.47]], "sites_fractional": [["Mo", 0.1833, 0.6569, 0.0576], ["S", 0.8489, 0.3245, 0.9935], ["S", 0.851, 0.3246, 0.1216], ["Mo", 0.3504, 0.9911, 0.058], ["S", 0.0172, 0.659, 0.9947], ["S", 0.0171, 0.6562, 0.1224], ["Mo", 0.1834, 0.1578, 0.057], ["S", 0.854, 0.8246, 0.9949], ["S", 0.8499, 0.8242, 0.1225], ["Mo", 0.3495, 0.4911, 0.0565], ["S", 0.0158, 0.156, 0.993], ["S", 0.0175, 0.1584, 0.1211], ["Mo", 0.5168, 0.824, 0.0574], ["S", 0.1818, 0.4909, 0.9928], ["S", 0.1821, 0.4884, 0.1202], ["Mo", 0.5162, 0.3248, 0.0572], ["S", 0.1834, 0.9896, 0.9941], ["S", 0.185, 0.9932, 0.122], ["Mo", 0.6848, 0.6585, 0.0576], ["S", 0.3493, 0.324, 0.9927], ["S", 0.3495, 0.3256, 0.1208], ["Mo", 0.8508, 0.9905, 0.0579], ["S", 0.5186, 0.6585, 0.9931], ["S", 0.5163, 0.6567, 0.1209], ["Mo", 0.6834, 0.1587, 0.0581], ["S", 0.3497, 0.8244, 0.9938], ["S", 0.3505, 0.8236, 0.1216], ["Mo", 0.8503, 0.4909, 0.0578], ["S", 0.5164, 0.1575, 0.9938], ["S", 0.5166, 0.1591, 0.1217], ["Mo", 0.0179, 0.8246, 0.0592], ["S", 0.6843, 0.4917, 0.9936], ["S", 0.6829, 0.4909, 0.1214], ["Mo", 0.0158, 0.3236, 0.0566], ["S", 0.6841, 0.9926, 0.9948], ["S", 0.6832, 0.9906, 0.1216], ["O", 0.0206, 0.6749, 0.3768], ["Ho", 0.6194, 0.5337, 0.3058], ["O", 0.1386, 0.3221, 0.6555], ["O", 0.7987, 0.0989, 0.4258], ["O", 0.0055, 0.8046, 0.5702], ["Ho", 0.1621, 0.4072, 0.5692], ["Ho", 0.183, 0.0423, 0.569], ["O", 0.8155, 0.507, 0.2974], ["O", 0.1737, 0.2531, 0.3648], ["Ho", 0.8333, 0.2391, 0.4952], ["Ho", 0.4532, 0.6838, 0.3859], ["O", 0.5027, 0.0167, 0.7069], ["O", 0.1549, 0.1151, 0.8648], ["O", 0.0603, 0.3565, 0.4846], ["Ho", 0.1107, 0.8485, 0.4486], ["O", 0.503, 0.6542, 0.2958], ["O", 0.0684, 0.6372, 0.4998], ["O", 0.0647, 0.357, 0.8508], ["O", 0.1937, 0.9643, 0.3682], ["Ho", 0.8782, 0.4062, 0.647], ["O", 0.3253, 0.5712, 0.223], ["O", 0.2735, 0.9414, 0.6288], ["Ho", 0.5715, 0.4176, 0.6154], ["O", 0.1695, 0.2246, 0.5482], ["O", 0.6296, 0.6285, 0.6588], ["O", 0.2728, 0.94, 0.5123], ["O", 0.9881, 0.8487, 0.8073], ["O", 0.4442, 0.0718, 0.3074], ["Ho", 0.2094, 0.1991, 0.7047], ["O", 0.2133, 0.7855, 0.799], ["Ho", 0.4682, 0.9169, 0.4817], ["O", 0.6439, 0.2761, 0.6502], ["Ho", 0.5461, 0.5314, 0.7389], ["O", 0.1199, 0.5585, 0.6239], ["Ho", 0.1714, 0.2434, 0.4574], ["O", 0.3393, 0.5796, 0.8678], ["O", 0.4414, 0.3256, 0.6931], ["Ho", 0.0332, 0.5323, 0.3022], ["O", 0.0443, 0.0226, 0.6479], ["O", 0.0246, 0.7355, 0.6987], ["O", 0.2847, 0.0614, 0.745], ["O", 0.7683, 0.099, 0.2986], ["Ho", 0.896, 0.7742, 0.6462], ["O", 0.5977, 0.7307, 0.7798], ["O", 0.6142, 0.6071, 0.3874], ["O", 0.0411, 0.0077, 0.4687], ["O", 0.5835, 0.7825, 0.4673], ["O", 0.4874, 0.0895, 0.4259], ["Ho", 0.9271, 0.2608, 0.78], ["Ho", 0.7065, 0.8821, 0.2995], ["Ho", 0.5552, 0.6711, 0.8615], ["O", 0.8617, 0.7132, 0.4542], ["Ho", 0.2293, 0.9856, 0.826], ["O", 0.6149, 0.114, 0.5295], ["Ho", 0.2427, 0.3354, 0.8369], ["Ho", 0.8194, 0.8932, 0.4382], ["O", 0.958, 0.5746, 0.8632], ["O", 0.0504, 0.3501, 0.2806], ["Ho", 0.1547, 0.5826, 0.8421], ["O", 0.473, 0.1536, 0.8257], ["Ho", 0.9368, 0.9976, 0.8323], ["O", 0.8541, 0.2303, 0.6975], ["O", 0.4264, 0.2019, 0.574], ["Ho", 0.1304, 0.5453, 0.4308], ["Ho", 0.2094, 0.518, 0.7012], ["O", 0.3073, 0.4271, 0.7539], ["O", 0.7483, 0.865, 0.8901], ["O", 0.3011, 0.7751, 0.4252], ["O", 0.7928, 0.7464, 0.2764], ["O", 0.4134, 0.3502, 0.2951], ["O", 0.4263, 0.8394, 0.5699], ["Ho", 0.6386, 0.1297, 0.3615], ["O", 0.5362, 0.892, 0.3518], ["O", 0.3908, 0.3004, 0.4481], ["O", 0.0645, 0.1751, 0.7712], ["O", 0.7739, 0.3914, 0.4759], ["Ho", 0.2672, 0.8649, 0.7104], ["Ho", 0.3738, 0.2049, 0.3633], ["Ho", 0.5026, 0.0676, 0.609], ["Ho", 0.9537, 0.1999, 0.3485], ["O", 0.9083, 0.2792, 0.5834], ["O", 0.8838, 0.9467, 0.3549], ["O", 0.6196, 0.3339, 0.3613], ["Ho", 0.8047, 0.5076, 0.4003], ["O", 0.8119, 0.5487, 0.6138], ["O", 0.0469, 0.5035, 0.7579], ["O", 0.7145, 0.925, 0.6514], ["Ho", 0.2643, 0.4252, 0.2964], ["Ho", 0.8568, 0.596, 0.5266], ["O", 0.4013, 0.5424, 0.5679], ["O", 0.3957, 0.7259, 0.69], ["O", 0.2404, 0.5959, 0.3422], ["Ho", 0.9354, 0.6393, 0.7761], ["Ho", 0.6239, 0.9169, 0.7325], ["Ho", 0.5152, 0.7331, 0.6175], ["Ho", 0.9155, 0.127, 0.639], ["Ho", 0.3013, 0.8486, 0.34], ["O", 0.7125, 0.4725, 0.755], ["Ho", 0.5406, 0.2239, 0.7341], ["Ho", 0.9953, 0.8196, 0.3171], ["O", 0.5022, 0.4563, 0.839], ["O", 0.7739, 0.0451, 0.7951], ["O", 0.312, 0.5121, 0.4431], ["Ho", 0.193, 0.7567, 0.5734], ["Ho", 0.5309, 0.2499, 0.4925], ["O", 0.6195, 0.4748, 0.5282], ["O", 0.933, 0.392, 0.3781], ["O", 0.1341, 0.7589, 0.2774], ["Ho", 0.4972, 0.5483, 0.4857], ["H", 0.4592, 0.1034, 0.2701], ["H", 0.7516, 0.4076, 0.3059], ["H", 0.4428, 0.6466, 0.2621], ["H", 0.2778, 0.6206, 0.2123], ["H", 0.5332, 0.1701, 0.8568], ["H", 0.8953, 0.5518, 0.8935], ["H", 0.7316, 0.9292, 0.9112], ["H", 0.546, 0.3993, 0.8418]]}, "definitions": "The barrier for holes is the channel's valence edge less the insulator's, and that for electrons is the insulator's conduction edge less the channel's. By our own rule, the glass's valence edge passes over one filled level for every 20 anions, which in oxides usually puts it 0.2 to 0.7 eV under the highest, and with nitrogen can put it further. Its conduction edge passes over up to as many empty levels that are spread over fewer than ten atoms.", "run_times": ["r²SCAN and HSE06 on the channel in our DFT code, 2 runs (3 to 12 atoms): 8 to 30 s each on 16 vCPUs (AMD EPYC, Intel Xeon).", "melt, quench and vibrations of the glass with PET-MAD, 6 runs (95 atoms): 888 to 1,069 s each on 4 vCPUs (Intel Xeon).", "r²SCAN relaxation of the glass in our DFT code, 6 runs (95 atoms): 86 to 418 s each on 16 vCPUs (AMD EPYC).", "levels of the glass in our DFT code, once with HSE06 and twice with dielectric-dependent PBE0, 6 runs (95 atoms): 182 to 625 s each on 16 vCPUs (AMD EPYC, Intel Xeon).", "melt and quench of the film with PET-MAD, 16 runs (117 atoms): 702 to 1,841 s each on 4 vCPUs (AMD EPYC, Intel Xeon).", "relaxation of the sheet on the film with PET-MAD and D3, 16 runs (153 atoms): 161 to 527 s each on 4 vCPUs (AMD EPYC, Intel Xeon).", "r²SCAN+rVV10 relaxation of the stack in our DFT code, 16 runs (153 atoms): 70 to 202 s each on 16 vCPUs (AMD EPYC, Intel Xeon)."]}